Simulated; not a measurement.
{"formula": "TiV2B2", "space_group": "P4/mbm", "property": "electric field gradients and quadrupole couplings", "method": {"name": "r²SCAN", "program": "dft", "known_error": "In our tests on 74 crystals, 83 quadrupole couplings of various elements lay typically 10% from the measured ones, and within 25% four times in five, though small ones can be far off."}, "notes": ["The gradients are for atoms at rest. Vzz is the tensor's principal value of largest size. A coupling is the size of eQVzz/h, for the isotope's tabulated quadrupole moment Q (Stone, IAEA, INDC(NDS)-0833, 2021)."], "caution": "Some of these results are doubtful; see the notes after them.", "values": {"sites": {"Ti": {"Vzz_1e21_V_per_m2": 2.54, "asymmetry": 0.0, "isotope": "49Ti", "quadrupole_coupling_size_MHz": 15.1, "highest_NQR_line_MHz": 3.25}, "V": {"Vzz_1e21_V_per_m2": 0.82, "asymmetry": 0.37, "isotope": "51V", "quadrupole_coupling_size_MHz": 1.03, "highest_NQR_line_MHz": 0.217}, "B": {"Vzz_1e21_V_per_m2": 0.3, "asymmetry": 0.18, "Vzz_axis": "along c", "isotope": "11B", "quadrupole_coupling_size_MHz": 0.291, "highest_NQR_line_MHz": 0.146}}}, "structure": {"cell": {"a": 5.846, "c": 3.023}, "sites": [["Ti", "2a", 0, 0, 0], ["V", "4h", 0.1768, 0.6768, 0.5], ["B", "4g", 0.3921, 0.8921, 0]], "relaxed_in": "r²SCAN", "starting_structure": "a calculated one from the Alexandria database"}, "ground_state": {"method": "r²SCAN", "program": "dft", "energy_above_hull_meV_per_atom": 92, "magnetic_order": "none"}, "notes_on_the_results": {"notes": ["By Löwdin's projections, B's p orbital along the axis of Vzz holds 0.91 electrons, and the two across it 0.95 each on average. These counts move charge from anions to cations, so they compare only between sites with like neighbours, and to about 0.03 electron. In our tests an imbalance of under 0.2 electron followed the gradient poorly.", "At Ti and V, a coarser mesh of k-points may change the gradient by up to a quarter, or by 0.04 × 10²¹ V/m² where it is small."]}, "run_times": {"this_property": ["r²SCAN single point with electric field gradients (10 atoms, 3,872 k-points): 11 s on 16 vCPUs (AMD EPYC).", "r²SCAN single point with electric field gradients (10 atoms, 1,782 k-points): 21 s on 4 vCPUs (AMD EPYC).", "r²SCAN single point (10 atoms, 792 k-points): 17 s on 4 vCPUs (AMD EPYC).", "Together these used 5.5 vCPU-minutes."]}}